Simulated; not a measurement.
{"material": "amorphous Al₈₄Hf₁₆ oxide", "family": "amorphous high-κ oxides", "design": {"base": "Al", "second": "Hf", "second_percent": 16, "third": null, "third_percent": 0, "fourth": null, "fourth_percent": 0, "nitrogen": 0}, "nominal_atomic_percent": {"Al": 32.56, "Hf": 6.2, "O": 61.24}, "method": "One cell of this glass, which learned potentials quenched from the melt and DFT then relaxed. One cell's values scatter about the glass's. Springs kept the hot anions from pairing. So fast a quench leaves more disorder than a real glass has, and the composition may really crystallise or unmix. VASP then calculated the cells in r²SCAN+rVV10 at one k-point, without spin. A cell counts as relaxed if no force is over 0.15 eV/Å. A learned potential proposes how the ions follow a strain or a field, and directions in which it slides are pinned. That can leave one cell's modulus a fifth too high. The moduli are Voigt's averages, an upper bound. Neighbours are counted within 1.32 times the cation's usual distance to its three nearest anions, and their means are over the cations. The mean bond length averages each kind of bond's median. The formation energy is from the elements' crystals and molecules, whose runs had their own cutoff and k-meshes, with no correction. The electrons' responses are plain r²SCAN's. The spectrum is of independent electrons on a finer mesh, with the empty bands raised by HSE06's shift. Tauc's line is fitted where α is 30,000 to 200,000 per cm, and no gap is given where it ends well below the cells' lowest transitions. The index is at 633 nm, from ε∞ in a finite field, with that spectrum's dispersion.", "check_against_measurements": {"summary": "Against measurements on dense films and bulk glasses of oxides and oxynitrides, this method's mean error, and its root-mean-square error in a change, were: density 1% low and 5% (45 cases); Young's modulus 18% low and 21% (29 cases); index 1% high and 3% (34 cases); dielectric constant κ 3% low and 37% (76 cases); Tauc gap 13% low and 23% (31 cases, and 1 with no value). Over amorphous materials of all sorts, they were 1% high and 2% for 50 bond lengths, and 1% high and 13% for 53 coordination numbers. No formation energy or thermal conductivity was compared.", "properties": {"density": {"bar": "met", "least_change_taken_as_resolved": "12%"}, "Young's modulus": {"bar": "missed, with an error in a change of 21% (23% among films), against a bar of 11% and 64% for predicting no change", "least_change_taken_as_resolved": "26%"}, "refractive index": {"bar": "missed, with an error in a change of 4.1% among films, against a bar of 3.5% and 19% for predicting no change", "least_change_taken_as_resolved": "7%"}, "dielectric constant κ": {"bar": "missed, with an error in a change of 37% (45% among films), against a bar of 15% and 90% for predicting no change", "least_change_taken_as_resolved": "57%"}, "Tauc gap": {"bar": "missed, with an error in a change of 23%, against a bar of 9% and 39% for predicting no change", "least_change_taken_as_resolved": "26%"}, "mean bond length": {"bar": "missed, with an error in a change of 2.7% among films, against a bar of 2% and 22% for predicting no change", "least_change_taken_as_resolved": "4%"}, "mean coordination number": {"bar": "missed, with an error in a change of 13% (15% among films), against a bar of 10% and 69% for predicting no change", "least_change_taken_as_resolved": "17%"}}}, "atoms_in_the_cell": {"Al": 32, "Hf": 6, "O": 60}, "density_g_per_cm3": 4.304, "youngs_modulus_gpa": 167.268, "mean_coordination": 4.789, "mean_bond_length_angstrom": 1.865, "formation_energy_ev_per_atom": -3.321, "static_dielectric_constant": 8.919, "refractive_index": 1.733, "tauc_gap_ev": 5.882, "bulk_modulus_gpa": 123.229, "shear_modulus_gpa": 65.658, "electronic_dielectric_constant": 2.95, "hse06_gap_between_levels_at_gamma_ev": 5.238, "failures": [], "structure_from_the_learned_potential": {"cubic_cell_side_angstrom": 10.386, "positions_angstrom": {"Al": [[6.384, 1.063, 3.014], [2.745, 5.368, 4.839], [0.261, 6.762, 9.741], [4.734, 9.27, 1.809], [0.731, 9.573, 8.279], [0.12, 9.601, 2.963], [8.066, 7.487, 8.875], [5.509, 6.783, 3.317], [3.061, 2.56, 5.833], [0.492, 4.135, 3.23], [1.163, 6.861, 2.334], [1.477, 10.28, 5.731], [8.264, 7.862, 4.57], [3.32, 4.697, 1.943], [5.409, 8.921, 9.294], [8.225, 3.043, 4.487], [5.05, 1.533, 8.025], [4.413, 0.089, 5.252], [7.233, 9.8, 6.779], [9.308, 4.4, 8.68], [9.069, 5.628, 1.085], [6.562, 4.469, 8.483], [2.902, 7.93, 4.259], [8.391, 2.89, 1.59], [3.02, 0.105, 10.052], [5.584, 4.092, 5.984], [8.99, 0.604, 5.228], [5.977, 4.052, 1.437], [0.121, 0.753, 0.58], [0.31, 3.559, 6.394], [1.684, 2.115, 8.423], [3.987, 3.659, 10.054]], "Hf": [[3.049, 7.161, 9.663], [7.911, 8.65, 1.445], [8.664, 1.433, 8.651], [2.804, 1.618, 2.632], [0.362, 6.899, 6.653], [5.536, 7.345, 6.408]], "O": [[1.946, 3.193, 6.986], [9.134, 8.276, 3.097], [1.674, 1.316, 10.086], [5.682, 3.144, 7.484], [4.758, 0.936, 3.708], [1.117, 4.346, 4.867], [3.902, 4.008, 5.251], [9.056, 7.239, 0.402], [3.622, 0.197, 1.352], [3.54, 2.473, 8.892], [3.218, 5.201, 0.176], [7.849, 5.73, 8.829], [9.815, 7.744, 8.48], [7.973, 9.483, 5.166], [2.307, 1.544, 4.62], [6.722, 0.692, 8.045], [7.075, 8.665, 9.864], [7.712, 1.366, 4.15], [10.056, 4.985, 7.2], [2.976, 9.464, 5.158], [9.334, 3.252, 3.057], [1.549, 0.641, 7.398], [6.827, 3.934, 4.821], [0.112, 0.026, 4.56], [1.925, 6.826, 5.404], [5.548, 9.455, 6.076], [4.556, 7.679, 8.278], [1.448, 8.361, 3.169], [9.215, 2.011, 0.378], [4.232, 6.593, 4.908], [2.12, 9.093, 9.366], [10.275, 5.628, 2.419], [1.617, 6.514, 8.492], [1.426, 7.165, 0.647], [9.469, 2.527, 5.613], [4.54, 0.099, 9.1], [0.778, 8.883, 6.656], [10.115, 5.063, 10.111], [2.513, 5.889, 3.043], [8.877, 0.351, 6.98], [9.963, 10.382, 9.366], [7.917, 3.302, 8.684], [6.372, 10.003, 1.993], [7.202, 8.121, 7.422], [4.305, 8.201, 3.103], [7.759, 4.537, 1.295], [6.651, 7.125, 4.685], [5.851, 5.488, 7.071], [6.71, 2.452, 1.968], [10.312, 2.722, 8.304], [4.467, 8.342, 0.334], [4.138, 3.096, 1.391], [5.656, 4.205, 10.019], [1.926, 3.489, 2.4], [5.027, 5.201, 2.467], [6.707, 7.279, 2.102], [1.139, 0.668, 2.165], [9.471, 10.03, 1.538], [4.206, 1.364, 6.442], [9.315, 6.846, 5.43]]}}, "structure_relaxed_by_dft": {"cubic_cell_side_angstrom": 10.374, "positions_angstrom": {"Al": [[6.376, 1.063, 3.007], [2.745, 5.36, 4.831], [0.275, 6.754, 9.727], [4.732, 9.258, 1.798], [0.707, 9.548, 8.271], [0.123, 9.598, 2.96], [8.066, 7.481, 8.871], [5.515, 6.768, 3.322], [3.049, 2.557, 5.82], [0.483, 4.132, 3.235], [1.147, 6.864, 2.338], [1.48, 10.272, 5.728], [8.273, 7.843, 4.548], [3.308, 4.691, 1.947], [5.403, 8.908, 9.268], [8.213, 3.039, 4.488], [5.037, 1.527, 8.01], [4.412, 0.087, 5.245], [7.238, 9.784, 6.77], [9.287, 4.393, 8.68], [9.048, 5.639, 1.089], [6.548, 4.467, 8.476], [2.91, 7.924, 4.251], [8.38, 2.891, 1.589], [3.008, 0.116, 10.03], [5.572, 4.094, 5.981], [8.986, 0.603, 5.225], [5.971, 4.055, 1.439], [0.114, 0.76, 0.588], [0.305, 3.556, 6.4], [1.675, 2.11, 8.415], [3.975, 3.649, 10.046]], "Hf": [[3.054, 7.156, 9.652], [7.906, 8.651, 1.437], [8.646, 1.426, 8.648], [2.808, 1.615, 2.622], [0.374, 6.886, 6.645], [5.531, 7.341, 6.392]], "O": [[1.945, 3.19, 6.985], [9.157, 8.241, 3.073], [1.659, 1.322, 10.08], [5.657, 3.145, 7.48], [4.75, 0.936, 3.701], [1.11, 4.348, 4.872], [3.896, 4.004, 5.247], [9.048, 7.244, 0.383], [3.617, 0.19, 1.342], [3.531, 2.45, 8.891], [3.209, 5.195, 0.179], [7.84, 5.724, 8.825], [9.818, 7.749, 8.465], [7.982, 9.462, 5.154], [2.298, 1.538, 4.609], [6.71, 0.695, 8.029], [7.069, 8.659, 9.849], [7.703, 1.362, 4.146], [10.04, 4.984, 7.205], [2.979, 9.45, 5.161], [9.319, 3.245, 3.058], [1.537, 0.636, 7.397], [6.813, 3.93, 4.814], [0.119, 0.029, 4.555], [1.944, 6.824, 5.408], [5.555, 9.447, 6.065], [4.542, 7.673, 8.253], [1.462, 8.362, 3.168], [9.211, 2.029, 0.368], [4.244, 6.58, 4.895], [2.11, 9.085, 9.359], [10.259, 5.621, 2.417], [1.624, 6.499, 8.474], [1.425, 7.168, 0.651], [9.456, 2.52, 5.615], [4.528, 0.092, 9.08], [0.78, 8.869, 6.643], [10.098, 5.062, 10.106], [2.501, 5.887, 3.042], [8.881, 0.342, 6.979], [9.942, 10.362, 9.374], [7.899, 3.294, 8.671], [6.363, 9.994, 1.985], [7.201, 8.106, 7.415], [4.313, 8.192, 3.099], [7.748, 4.536, 1.296], [6.661, 7.112, 4.683], [5.846, 5.488, 7.071], [6.698, 2.447, 1.956], [10.294, 2.714, 8.287], [4.473, 8.322, 0.328], [4.126, 3.087, 1.398], [5.644, 4.203, 10.015], [1.92, 3.484, 2.407], [5.018, 5.198, 2.468], [6.72, 7.266, 2.109], [1.141, 0.656, 2.156], [9.421, 10.065, 1.568], [4.194, 1.361, 6.428], [9.325, 6.817, 5.399]]}}, "run_times": ["melt and quench on the learned potential PET-MAD-S 1.6, 6 runs (98 atoms): 6,262 to 6,915 s each on 4 vCPUs (AMD EPYC).", "r²SCAN+rVV10 relaxation in VASP, 6 runs (98 atoms): 182 to 388 s each on 16 vCPUs (AMD EPYC, Intel Xeon).", "r²SCAN response to a field in VASP, 4 runs (98 atoms): 482 to 893 s each on 16 vCPUs (AMD EPYC).", "r²SCAN+rVV10 force constants in VASP, 4 runs (98 atoms): 388 to 671 s each on 16 vCPUs (AMD EPYC, Intel Xeon).", "r²SCAN+rVV10 elastic constants in VASP, 6 runs (98 atoms): 420 to 745 s each on 16 vCPUs (AMD EPYC, Intel Xeon).", "HSE06 levels in VASP, 4 runs (98 atoms): 98 to 168 s each on 16 vCPUs (AMD EPYC, Intel Xeon).", "r²SCAN optical spectrum in VASP, 4 runs (98 atoms): 250 to 460 s each on 16 vCPUs (AMD EPYC)."]}